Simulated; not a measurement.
{"formula": "InCr2VO6", "space_group": "R3", "property": "effective masses", "method": {"name": "r²SCAN+U without spin–orbit coupling or phonons, as the bare bands' conductivity masses, averaged over each edge's carriers at 300 K", "program": "The DFT code and BoltzTraP2 26.3.1"}, "notes": ["A carrier's mass is the harmonic mean over directions.", "The distance to the next band is the least at one k-point, among the states within 0.1 eV of the edge.", "Spin–orbit coupling on its heavy atoms can change the masses markedly.", "The moments are held in their order, which a real crystal may have lost at 300 K. Another order, even of nearly the same energy, can halve or double a heavy mass.", "Values are capped at 50 mₑ. A heavier mass is only rough, and the interpolation's noise can make it far too light.", "These masses can depend strongly on the U, and with the same U two codes differed by a quarter in one of our tests. Real carriers in such a crystal may hop as small polarons, which are left out.", "The remaining notes are on the crystal's structure and ground state.", "In our tests on oxides, the gap in r²SCAN with a U missed measured ones by 0.5 eV on average, and was about as often too wide as too narrow.", "r²SCAN+U can choose the wrong magnetic order, or give one to a crystal that really has none."], "caution": "Some of these results are doubtful; see the notes after them.", "structure": {"cell": {"a": 5.143, "c": 13.78}, "sites": [["In", "3a", 0, 0, 0], ["Cr", "3a", 0, 0, 0.2084], ["Cr", "3a", 0, 0, 0.7143], ["V", "3a", 0, 0, 0.5104], ["O", "9b", 0.0306, 0.3488, 0.7843], ["O", "9b", 0.0584, 0.6983, 0.2796]], "relaxed_in": "r²SCAN+U (U = 1 eV on Cr and 1 eV on V)", "starting_structure": "a calculated one from the Alexandria database"}, "values": {"electron_mass_mₑ": 44, "electron_masses_by_direction_mₑ": {"in the ab plane": 36, "along c": "over 50"}, "electron_density_of_states_mass_mₑ": 18, "effective_density_of_conduction_states_at_300_K_per_cm3": 1.9e+21, "distance_to_the_next_conduction_band_of_its_spin_eV": 0.48, "hole_mass_mₑ": "over 50", "hole_masses_by_direction_mₑ": {"in the ab plane": 41, "along c": "over 50"}, "hole_density_of_states_mass_mₑ": 35, "effective_density_of_valence_states_at_300_K_per_cm3": 5.3e+21, "distance_to_the_next_valence_band_of_its_spin_eV": 0.0}, "ground_state": {"method": "r²SCAN+U", "program": "dft", "energy_above_hull_meV_per_atom": 40, "magnetic_order": "antiferromagnetic"}, "notes_on_the_results": {"notes": ["Electrons: 36.5 mₑ in the ab plane and 76 along c, with a harmonic mean of 44.2. Their density-of-states mass, with all bands and valleys, is 17.9 mₑ. At the edge's own wavevector, the next band of its spin lies 0.67 eV higher. Among the states within 0.1 eV of the edge, that vertical distance falls to about 0.48 eV.", "Holes: 41.0 mₑ in the ab plane and 240 along c, with a harmonic mean of 57. Their density-of-states mass, with all bands and valleys, is 35.3 mₑ. At the edge's own wavevector, the next band of its spin lies 0.18 eV lower. Among the states within 0.1 eV of the edge, that vertical distance falls to zero.", "The gap of these bands, 1.70 eV, is well under HSE06's, 3.22, but HSE06 can overstate the gaps of such compounds, so either may be the nearer.", "The magnetic cell is twice as large as the crystal's primitive cell. That folds the bands, so the next band can be the same one, brought from another wavevector."], "on_the_method": {"known_error": "We have no test on magnets or on bands as narrow as its electrons' and holes', whose masses depend strongly on the functional and the U, and whose real carriers often hop as small polarons."}}, "run_times": {"this_property": ["r²SCAN+U single point with band energies, 5 runs (20 atoms, 196 k-points, spin-polarised): from 13 s (bands at 1 k-point) to 2.0 min (bands at 320 k-points) on 16 vCPUs (AMD EPYC), summing to 4.5 min.", "BoltzTraP2, band interpolation and Boltzmann transport (20 atoms, 6 bands, 54 irreducible k-points): 3 s on 4 vCPUs (AMD EPYC).", "Together these used 72 vCPU-minutes."]}}